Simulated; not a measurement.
{"fragment": "CH2C(C)C(C)CH", "formula": "C6H3", "face": "Ru(10-11)", "about": "Part of a network of reactions for the thermal atomic layer deposition of Ru on itself. The slab was cut from the crystal at rev-vdW-DF2's lattice (a = 2.711, c = 4.276 Å), and is 6.5 Å thick, with its lowest 50% of atoms held. In rev-vdW-DF2 its surface energy is 10% above that of the lowest face that was tried, (0001). In rev-vdW-DF2's tests of this slab with Cl, CO and an adatom, a finer k-mesh than the energies' moved an energy of adsorption by up to 0.02 eV (1.0%), a wider cell (where the site was the same) by 0.008 eV (0.4%), and more held layers by 0.09 eV (4.8%), where the percentages are of those energies' mean size.", "method": "Plane-wave PAW DFT. rev-vdW-DF2 made the structures and vibrations, from starts that learned potentials proposed, and r²SCAN+rVV10, optB88-vdW and RPBE are single points on those structures. optB88-vdW is close kin to rev-vdW-DF2, so their agreement shows little, and RPBE has no dispersion, so it binds large fragments too weakly. A star marks what is adsorbed. Each fragment is alone in its cell on a clean face, where a film that grows is crowded and rough. Energies are electronic, with no zero-point energy unless they say so. The slab is Ru56, with its lowest 28 atoms held, in a cell of 0.93 nm² by 22.5 Å, with a dipole correction. Its k-mesh is 2×2 shifted for structures and 3×3 for energies, which are extrapolated from a Gaussian smearing of 0.2 eV. Each energy had a search for lower electronic states. rev-vdW-DF2's also tested for a magnet, and the other methods have spin only where it found one. Free molecules and solids were relaxed in rev-vdW-DF2 too, in cells and meshes of their own, and each method has one cutoff for them and the slab. Atoms count as bonded within 1.22 times the sum of their covalent radii plus 0.1 Å, and hollows of different stacking aren't told apart. Wavenumbers are with the slab held still, so by the reduced mass the stretch of a bond to one of its atoms is too low, by up to about half where that atom is much the lighter.", "search": "The learned potential PET-MAD relaxed 112 starts, which were made by docking it at random sites. It then tried 96 changes to the lowest. Another learned potential relaxed 144 more starts. DFT relaxed 2 of the proposed structures.", "known_errors": ["Against 9 binding energies of H, O and small molecules on Ru, Rh and Ir, derived from measurements, the mean absolute error was 0.33 eV (29% of the mean size) in rev-vdW-DF2, 0.49 (43%) in r²SCAN+rVV10, 0.33 (29%) in optB88-vdW and 0.29 (25%) in RPBE. In rev-vdW-DF2, all of them were too strong. RPBE's error is mostly that of NH₃ and two alkanes, which it binds too weakly or not at all. In rev-vdW-DF2, 7 differences between them of over 0.2 eV (0.61 on average) were 25% off, and 100% had the right sign. So rev-vdW-DF2 missed our pass mark (0.2 eV and 25%, with differences under 50% off and 85% right in sign). Trends between faces are barely tested. No measured case had a halogen, a precursor or a large ligand, or was on Mo or a compound.", "A random 75 early fragments were searched again, about three times as hard and from another seed. In rev-vdW-DF2 that found a state over 0.1 eV lower (3% of a mean formation energy) in 6 of them, by at most 0.8 eV. The larger ones among them had had about 50 to 65 starts on PET-MAD, where later ones have 112."], "first_starts_that_became_something_else_on_PET-MAD": {"CH2C(C)CCHC*": 3, "cyclo[C(C(C)(CH))CCH2]*": 2, "CH2CCC(C)CH*": 2, "CH2C(C)CCCH*": 2, "others": 5}, "formation_energy_eV": {"reaction": "6 CH4(g) → CH2C(C)C(C)CH* + 10.5 H2(g)", "rev-vdW-DF2": 5.43, "r²SCAN+rVV10": 6.11, "optB88-vdW": 5.77, "RPBE": 7.71, "range": "2.28 eV, 36% of their mean size (0.68 eV without RPBE)", "signs": "agree"}, "in_rev-vdW-DF2": {"bonded": "C to 4 Ru (×2); C to 1 Ru (×3); C to 2 Ru", "bonds_to_the_slab_Å": {"C1–Ru(s)": [2.04, 2.06, 2.27, 2.34], "C2–Ru(s)": [2.18], "C3–Ru(s)": [2.07, 2.15], "C5–Ru(s)": [2.16], "C6–Ru(s)": [2.15, 2.16, 2.17, 2.19], "C7–Ru(s)": [2.22]}, "own_bonds_Å": {"C1–C2": 1.45, "C2–C3": 1.49, "C3–H4": 1.1, "C2–C5": 1.48, "C5–C6": 1.48, "C5–C7": 1.47, "C7–H8": 1.1, "C7–H9": 1.1}, "bader_charge_e": -1.55, "bader_charges_e": {"C1": -0.52, "C2": -0.06, "C3": -0.34, "H4": 0.06, "C5": -0.06, "C6": -0.55, "C7": -0.17, "H8": 0.04, "H9": 0.04}, "work_function_eV": {"clean": 5.2, "with_it": 4.87}, "d_band_centre_of_the_bonded_atoms_when_clean_eV": -1.38, "largest_move_of_a_slab_atom_Å": 0.12, "wavenumbers_cm-1": "178 236 291 327 370 378 434 489 513 519 551 588 610 623 662 758 912 930 1022 1056 1142 1185 1217 1384 2958 2998 3032", "poses_and_their_eV_above_it_on_the_structures_mesh": [["C to 4 Ru (×2); C to 1 Ru (×3); C to 2 Ru", 0.0], ["C to 4 Ru (×2); C to 1 Ru (×3); C to 2 Ru", 0.29]], "structure_Å": "C1 0.00 0.00 0.92; C2 1.17 -0.49 1.63; C3 2.29 0.49 1.55; H4 2.58 1.08 2.43; C5 1.29 -1.97 1.72; C6 0.25 -2.69 0.95; C7 2.57 -2.61 2.05; H8 2.48 -3.62 2.45; H9 3.24 -1.98 2.66; Ru(s) 1.43 1.36 -0.21; Ru(s) 1.39 -1.38 -0.35; Ru(s) -1.26 1.36 0.06; Ru(s) -1.24 -1.41 0.07; Ru(s) 3.65 0.01 0.07; Ru(s) 1.37 -4.10 -0.26; Ru(s) -1.24 -4.07 0.09; Ru(s) 3.64 -2.74 0.12"}, "run_times": ["a search for a fragment's poses with the learned potential PET-MAD (65 atoms): 512 s on 16 vCPUs (AMD EPYC).", "relaxations with a learned potential, and not DFT (65 atoms): 18 s on one shared H100.", "rev-vdW-DF2 relaxation of a slab, 3 runs (56 to 65 atoms): 27 to 104 s each on 16 vCPUs (AMD EPYC).", "rev-vdW-DF2 single point on a slab, with a search for lower electronic states, 3 runs (56 to 65 atoms): 19 to 808 s each on 16 vCPUs (AMD EPYC, Intel Xeon).", "r²SCAN+rVV10 single point on a slab, with a search for lower electronic states, 2 runs (56 to 65 atoms): 134 to 185 s each on 16 vCPUs (AMD EPYC).", "optB88-vdW single point on a slab, with a search for lower electronic states, 2 runs (56 to 65 atoms): 45 to 57 s each on 16 vCPUs (AMD EPYC, Intel Xeon).", "RPBE single point on a slab, with a search for lower electronic states, 2 runs (56 to 65 atoms): 39 to 65 s each on 16 vCPUs (AMD EPYC, Intel Xeon).", "rev-vdW-DF2 force constants of an adsorbate by finite differences in the DFT code, 2 runs (65 atoms): 418 to 687 s each on 16 vCPUs (Intel Xeon)."]}